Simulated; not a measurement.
{"property": "adsorption energy", "adsorbate": "HNMe2", "adsorbate_name": "dimethylamine", "adsorbate_formula": "C2H7N", "surface": "bare TiC(100)", "series": ["Adsorption of HNMe2 on the bare (100) faces of cubic nitrides and carbides, changing the compound"], "definition": "The energy of the slab with one adsorbate, less those of the relaxed clean slab and the free adsorbate, so that a negative one means binding. It has no zero-point, thermal or spin–orbit term.", "method": "Plane-wave PAW DFT, with a dipole correction and Gaussian smearing of 0.2 eV, extrapolated to none. r²SCAN+rVV10 relaxed the slabs at a cutoff of 570 eV with a shifted 2×2 mesh, and their energies are single points with a Γ-centred 3×3 mesh. rev-vdW-DF2 and vdW-DF2 each relaxed the lowest structure and its references again, with no search of its own (so a looser form may be lower in it) and with the slab scaled to its own lattice, at 510 eV (570 for vdW-DF2). The free adsorbate is in a box, at Γ with 0.01 eV of smearing, relaxed from a conformer that the learned potential OrbMol chose. The DFT code's cutoffs are the middle of a smooth edge, and its single points have its search for lower electronic states. The slab's runs have no spin.", "slab": "The slab was cut from the bulk crystal, with 4 atomic layers. The lowest 2 are held at the bulk's places. Its cell has 52 Ti and 52 C, and one adsorbate on one side, which is 0.82 per nm².", "search": "The learned potential PET-MAD with D3 and another learned potential proposed poses from 240 starts and 48 further moves. DFT took a few steps in 10 trials, and went on to relax 4. The search was for the whole molecule, and didn't look for its reactions, whose products may lie much lower. Starts were put in contact, so a barrier may lie between the gas and a structure here.", "known_errors": "Against 5 measured energies of small molecules on RuO₂, IrO₂ and TiN, r²SCAN+rVV10 failed our check. It missed them by 0.47 eV on average (41% of their mean), mostly binding too strongly. The other methods' errors in the energies were 31% in rev-vdW-DF2, 17% in vdW-DF2 and 36% in RPBE. Against the RPA on its own structures, on Cu, Ru, Mo and TiN, r²SCAN+rVV10 bound molecules more strongly by 0.42 eV on average (44%, in 38 cases), and atoms and radicals by 0.45 eV (12%, in 17). rev-vdW-DF2 did so by 21% and 13%. In 70 random cases, two searches that were at least as thorough as this one differed by over 0.05 eV in five (by up to 1.2 eV, or about 50%), and in a sixth only one of them found a minimum with the molecule whole. So a lower structure is missed in a few per cent or more. In 25 cases, 1.3 to 2 times the area moved the energy by 0.02 eV on average (1%), and 0.19 at most. On ten metallic faces two more held layers moved CO's and O's energies by 0.06 eV on average (2%), and by 0.13 at most.", "adsorption_energy_eV": {"r²SCAN+rVV10": -1.15, "rev-vdW-DF2": -1.05, "vdW-DF2": -0.91}, "agreement": "The 3 functionals agree on the sign. They span 0.24 eV, or 21% of r²SCAN+rVV10's value.", "log10_of_the_desorption_rate_per_s": {"about": "Only an estimate, which takes the binding energy for the barrier. Its prefactor of 1e16 per second is assumed, and could be off by two or three powers of ten. Each 0.1 eV of error in the energy is about another, and r²SCAN+rVV10 mostly binds too strongly, so the true rate is probably higher, and may lie outside the range. A reaction may come first.", "150 °C": {"r²SCAN+rVV10": 2, "range_over_the_functionals": [2, 5]}, "300 °C": {"r²SCAN+rVV10": 6, "range_over_the_functionals": [6, 8]}}, "in_r²SCAN+rVV10": {"geometry": {"about": "A bond here is a distance within 0.4 Å of the sum of two covalent radii, or 0.3 Å with H.", "binding": "Its N is bonded to 1 Ti of the surface.", "bonds_to_the_surface": {"adsorbate N (which had bonds to 2 C and 1 H) to surface Ti (which had 5 C among its neighbours)": {"ang": [2.35], "bond_index_ICOBI": [0.29]}}, "height_of_its_lowest_N_over_the_outermost_C_and_Ti_ang": 2.4, "its_most_changed_bonds_free_and_adsorbed_ang": {"C–N": [[1.452, 1.468], [1.452, 1.468]]}, "angles_free_and_adsorbed_deg": {"at its bonded N": [[109.4, 109.4, 112.1], [107.7, 108.0, 110.6]]}, "largest_move_in_the_slab_but_for_H_ang": {"Ti": 0.12}, "shortest_distance_to_its_periodic_images_ang": 7.44}, "parts_of_the_energy_eV": {"straining_the_slab": 0.1, "straining_the_adsorbate": 0.02, "joining_the_two_in_those_shapes": -1.27}, "rVV10's_term_within_the_whole_eV": -0.31, "bader_charges_e": {"net_on_the_adsorbate's_atoms": 0.01, "at_its_closest_bonds_before_and_after": {"adsorbate N (which had bonds to 2 C and 1 H)": [-1.03, -1.08], "surface Ti (which had 5 C among its neighbours)": [1.78, 1.84]}}, "dipole_of_the_free_adsorbate_debye": 0.97, "work_function_clean_and_covered_eV": [4.51, 3.84], "d_band_centre_of_the_clean_site_from_the_fermi_level_eV": {"Ti": 1.78}, "other_relaxed_structures": [{"binding": "Its H is near enough to the surface's Ti for a long or partial bond.", "closest_bonds": ["adsorbate H (which had bonds to 1 C) to surface Ti (which had 5 C among its neighbours), 2.42 Å"], "energy_from_the_same_zero_eV": -0.47}], "structure": {"about": "In Å, from the slab's nearest atom, with z along the outward normal.", "cell_ang": [[11.016, 0.0, 0.0], [0.0, 11.016, 0.0], [0.0, 0.0, 28.0]], "adsorbate": ["C 0.98 0.73 3.05", "N -0.13 0.08 2.34", "C -0.51 -1.17 3.02", "H 1.15 1.72 2.62", "H 0.77 0.83 4.12", "H 1.89 0.15 2.91", "H -0.93 0.71 2.37", "H -1.43 -1.55 2.58", "H -0.67 -1.01 4.09", "H 0.28 -1.91 2.88"], "nearest_atoms_of_the_slab": ["Ti 0.00 0.00 0.00", "C -0.43 2.14 0.00", "Ti -1.70 -2.54 -0.12", "C -2.14 -0.42 0.00", "C 0.43 -2.13 -0.01", "Ti 1.70 2.55 -0.12", "C 2.13 0.43 -0.01", "Ti -2.55 1.70 -0.13", "Ti 2.54 -1.70 -0.12", "C -3.82 -2.96 -0.01", "Ti 0.84 -4.23 -0.12", "Ti 4.23 0.85 -0.12"]}}, "as_the_other_functionals_relaxed_it": {"rev-vdW-DF2": {"lattice_longer_by_percent": 0.0, "bond_from_its_N_to_Ti_ang": 2.36}, "vdW-DF2": {"lattice_longer_by_percent": 2.0, "bond_from_its_N_to_Ti_ang": 2.44}}, "orbital_levels_from_the_vacuum_eV": {"about": "An empty level within 1.2 eV of the vacuum is left out.", "r²SCAN+rVV10": {"free_adsorbate": {"highest_filled": -5.28}}}, "runs_below": "They are those on the slab with its adsorbate, and any that ran out of memory. The references' had like inputs, and are left out with their warnings. The first steps were stopped after six on purpose, which the DFT code can call a failure.", "run_times": ["relaxations with a learned potential, and not DFT (114 atoms): 23 s on one shared H100.", "search for poses with the learned potential PET-MAD-S 1.6.0 and D3 (114 atoms): 839 s on 16 vCPUs (AMD EPYC).", "r²SCAN+rVV10 first steps from several poses in the DFT code, 3 runs (114 atoms): 765 to 3,435 s each on 8 vCPUs (Intel Xeon).", "r²SCAN+rVV10 relaxation, 3 runs (114 atoms): 543 to 1,163 s each on 8 vCPUs (AMD EPYC, Intel Xeon).", "r²SCAN+rVV10 single point, 2 runs (114 atoms): 318 to 566 s each on 16 vCPUs (AMD EPYC, Intel Xeon).", "rev-vdW-DF2 relaxation (114 atoms): 556 s on 8 vCPUs (Intel Xeon).", "rev-vdW-DF2 single point (114 atoms): 49 s on 16 vCPUs (AMD EPYC).", "vdW-DF2 relaxation (114 atoms): 296 s on 8 vCPUs (Intel Xeon).", "vdW-DF2 single point (114 atoms): 84 s on 16 vCPUs (AMD EPYC).", "run in the DFT code that needed more memory: 390 s on 8 vCPUs (AMD EPYC)."]}